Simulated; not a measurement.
{"formula": "ScAgSn", "space_group": "P-62m", "property": "relaxed structure and formation energy", "method": {"name": "r²SCAN", "program": "dft", "known_error": "On alloys and other crystals with few anions or none in our tests, it missed measured formation enthalpies by 0.05 eV per atom and volumes by 1.5% on average. Its competing phases and elements may have used any of our builds. Put on one zero, their energies agreed within 0.13 meV per atom in nine of ten, but about one magnetic run in fifty ended in another state."}, "notes": ["A learned potential took the relaxation's first steps, and DFT finished it. No distortion of lower symmetry was looked for, except any that an order of spins or orbitals brings, so the crystal may be unstable against one.", "The values with spin–orbit coupling rest on a further run, with no atom moved. All the others leave it out.", "The hull is built from a list of measured and predicted phases of these elements, in the same method. Most of those were relaxed by a learned potential and then loosely by DFT, which in a few left the potential's cell as it was.", "In our tests the cohesive energies of 22 transition metals missed by 0.4 eV per atom on average, and a compound carries its elements' errors in proportion.", "The states at the Fermi level are averaged over about 0.1 eV.", "A label such as Sn1 counts that element's sites, in the structure's order.", "The formation energy is relative to hcp Sc (ferromagnetic in r²SCAN, unlike the real metal; the moments lower that metal by about 40 meV per Sc atom), fcc Ag and grey Sn.", "A real form can lie above another if it is made at high pressure or temperature. DFT can also misrank two forms, as r²SCAN puts rutile above anatase, and hcp Co above bcc.", "r²SCAN puts grey tin, the reference for Sn, about 0.1 eV per atom too far below white tin, the metal (against the real difference in Mehl et al., arXiv:2010.07168). So a metal's formation energy can be about 0.1 eV too high for each Sn atom, as our fit to measured intermetallics also finds, with a wide scatter. That changes its energy above the hull only where elemental Sn is a competing phase."], "structure": {"cell": {"a": 7.152, "c": 4.328}, "sites": [["Sc", "3f", 0.4316, 0, 0], ["Ag", "3g", 0.7524, 0, 0.5], ["Sn", "1a", 0, 0, 0], ["Sn", "2d", "1/3", "2/3", 0.5]], "relaxed_in": "r²SCAN", "before_relaxation": {"source": "a calculated one from the Materials Project", "space_group": "P-62m", "cell": {"a": 7.198, "c": 4.388}, "sites": [["Sc", "3f", 0.4378, 0, 0], ["Ag", "3g", 0.755, 0, 0.5], ["Sn", "1a", 0, 0, 0], ["Sn", "2d", "1/3", "2/3", 0.5]]}}, "values": {"formation_energy_eV_per_atom": -0.491, "energy_above_hull_meV_per_atom": 8, "cohesive_energy_eV_per_atom": 3.88, "band_gap_eV": 0.0, "states_at_fermi_level_per_eV_per_atom": 0.18, "unenhanced_sommerfeld_coefficient_mJ_per_K2_per_mol_of_atoms": 0.43, "density_g_per_cm3": 7.05, "volume_Å3_per_atom": 21.31, "magnetic_order": "none", "formation_energy_with_spin_orbit_eV_per_atom": -0.493, "band_gap_with_spin_orbit_eV": 0.0, "states_at_fermi_level_with_spin_orbit_per_eV_per_atom": 0.18, "dimensions_of_bonding": 3, "is_polar": false, "nearest_neighbours_Å": {"Ag–Sn": 2.74, "Sc–Sn": 3.03}, "neighbours": {"Sc": "5 Sn (4 at 3.03 and 1 at 3.09 Å), 6 Ag (2 at 3.15 and 4 at 3.45 Å) and 4 Sc at 3.68 Å", "Ag": "4 Sn (2 at 2.74 and 2 at 2.80 Å), 2 Ag at 3.07 Å and 6 Sc (2 at 3.15 and 4 at 3.45 Å)", "Sn1": "6 Ag at 2.80 Å and 3 Sc at 3.09 Å", "Sn2": "3 Ag at 2.74 Å and 6 Sc at 3.03 Å"}, "lowest_mixture_of_other_formulas": [{"formula": "ScSn", "space_group": "I4_1/amd", "share_of_atoms": 0.667, "formation_energy_eV_per_atom": -0.695, "structure_is_by_analogy": true}, {"formula": "Ag", "share_of_atoms": 0.333}], "energy_above_that_mixture_meV_per_atom": -28}, "measured": ["Measured: volume 20.94 Å³/atom (293 K, diffraction)."], "notes_on_the_results": {"notes": ["The crystal lies 8 meV per atom above another structure of this formula, one built by analogy with a form of LuAgSn, in space group P6_3mc. That structure has a formation energy of −0.499 eV per atom and 21.5 Å³ per atom, and is listed with 6 atoms in its primitive cell. On its own mesh of k-points, that structure's gap is zero in r²SCAN.", "The relaxed crystal is itself among the listed phases, one from the Materials Project, and the Materials Project or the COD lists a sample in its space group.", "No lower state came from starting with parallel spins.", "It has no gap, as the valence and conduction bands overlap, by at least 0.47 eV.", "With spin–orbit coupling it has no gap, as the valence and conduction bands overlap by at least 0.49 eV. Without it there is none, as they overlap by at least 0.47 eV. The two overlaps come from different k-points, so a change in them needn't all be the coupling's."]}, "run_times": {"relaxation_and_ground_state": ["The learned potential PET-MAD, first guess at the structure, which DFT may not use (9 atoms): 14 s on 4 vCPUs (AMD EPYC).", "r²SCAN single point, 5 runs (9 atoms): from 14 s (200 k-points, light settings) to 23 s (588 k-points) on 4 vCPUs (AMD EPYC), summing to 95 s.", "r²SCAN relaxation (9 atoms, 243 k-points, 5 steps): 22 s on 4 vCPUs (AMD EPYC).", "r²SCAN single point with band energies, 2 runs (9 atoms, 324 k-points): 15 s (bands at 322 k-points) and 25 s (bands at 116 k-points) on 16 vCPUs.", "r²SCAN single point with band energies, 2 runs (9 atoms, 324 k-points): 12 s (bands at 8 k-points) and 14 s (bands at 25 k-points) on 4 vCPUs (AMD EPYC).", "r²SCAN single point with density of states (9 atoms, 112 k-points, 896-point k-mesh for the density of states): 20 s on 4 vCPUs (AMD EPYC).", "r²SCAN+SOC single point with density of states (9 atoms, 112 k-points, 896-point k-mesh for the density of states): 29 s on 16 vCPUs (Intel Xeon).", "r²SCAN+SOC single point with band energies (9 atoms, 112 k-points, bands at 11 k-points): 12 s on 16 vCPUs (AMD EPYC).", "Together these used 33 vCPU-minutes."]}}